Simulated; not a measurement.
{"material": "amorphous B₆₉Ca₃₁ oxide", "nominal_atomic_percent": {"B": 29.42, "Ca": 13.22, "O": 57.36}, "how_its_cells_were_made": "The learned potential PET-MAD-S 1.6 cooled 6 melts of about 102 atoms (starting temperature 2600 to 3100 K) at 70 to 86 K/ps, with its pressure corrected to DFT's, to 45% of their starting temperature, and then to 300 K in a few ps. VASP, in r²SCAN+rVV10 without spin, then relaxed each glass's atoms and volume at 0 K. Springs kept the hot anions from pairing. So fast a quench leaves more disorder than a real glass has, and the composition may really crystallise or unmix.", "cells": 6, "density": {"method": "The volume that VASP's r²SCAN+rVV10 gave after the learned potential's quench.", "known_error": "It was 4% from the measured density (root mean square) in 45 oxide glasses and dense films.", "g_per_cm3": 2.57}, "thermal_conductivity": {"method": "Calculated by the harmonic theory of Allen and Feldman, in r²SCAN+rVV10 without spin, by our plane-wave PAW DFT code. That relaxed each cell's atoms again at its volume, to 0.003 eV/Å, and found its force constants by perturbation theory, at 500 eV and Γ. They were interpolated to 4×4×4 wavevectors, with the long-ranged forces of the Born charges. A mode's diffusivity sums its couplings to the others by the heat flux, and we gave that sum's delta function a Gaussian's standard deviation of 1.6 to 1.7 meV, which is four spacings of the lower half of the modes. The modes have Bose–Einstein statistics, and the structure is frozen at every temperature. Anharmonicity, the long free paths of sound waves, any electrons' heat and a film's interfaces are left out.", "known_error": "It usually reads low, and it failed its check on films. For about 55 bulk oxide glasses at room temperature, it gave a median 0.8 of the measured value, and 0.65 to 1.1 for eight in ten. About a quarter of those were measured as diffusivities, which we multiplied by our own heat capacities. For 19 oxide and nitride films the median was 0.8 too, but that range was 0.5 to 1.6, and it predicted the changes between one laboratory's films no better than assuming none. In–Zn and In–Ga–Zn oxides read 0.45 to 0.75, and no oxide of Hf or Zr could be checked. Other temperatures are nearly unchecked, and the cold values can be much lower still, as Si₃N₄'s was at 100 K.", "numerical_tests": "In tests on three to fourteen oxide cells each, other k-points, a higher cutoff or HSE06 moved the value at 300 K by under 2%. Twice the atoms moved Al₂O₃'s by 2%, and SiO₂'s by −1 ± 8%. VASP's force constants, with our own sum, agreed within 3% in two cells.", "cautions": ["Some of these results are doubtful; see the notes after them."], "at_300_k_w_per_m_k": 0.731, "its_standard_error_over_the_cells": 0.01, "by_cell_at_300_k_w_per_m_k": {"1": 0.747, "2": 0.722, "3": 0.751, "4": 0.762, "5": 0.725, "6": 0.677}, "thermal_diffusivity_at_300_k_mm2_per_s": 0.348, "by_temperature_w_per_m_k": {"100 K": 0.411, "150 K": 0.538, "200 K": 0.622, "250 K": 0.683, "300 K": 0.731, "400 K": 0.802, "500 K": 0.852, "600 K": 0.887}, "notes_on_the_results": {"cautions": ["In cells 3, 5 and 6, some interpolated modes away from Γ are imaginary, and are left out."]}}, "minimum_thermal_conductivity": {"method": "Cahill and Pohl's formula, for comparison, with the speeds of sound from Voigt's averages of VASP's r²SCAN+rVV10 elastic constants. For those a learned potential proposed how the ions follow a strain.", "known_error": "For about 75 oxides and nitrides, the value at 300 K was a median 1.0 times the measured one, and 0.7 to 1.6 for eight in ten. Such cells' Young's moduli average about a fifth under the measured ones, so the speeds are probably a tenth low.", "longitudinal_and_transverse_speeds_km_per_s": [5.79, 3.01], "at_300_k_w_per_m_k": 1.1, "at_high_temperature_w_per_m_k": 1.3}, "thermodynamics": {"method": "Our harmonic sums over the same r²SCAN+rVV10 modes of our DFT code, at constant volume.", "known_error": "They weren't checked against measurements. They leave out anharmonicity, expansion, the glass transition and the configurational entropy.", "heat_capacity_j_per_g_k": {"100 K": 0.324, "150 K": 0.482, "200 K": 0.612, "250 K": 0.723, "300 K": 0.817, "400 K": 0.965, "500 K": 1.07, "600 K": 1.15}, "vibrational_entropy_at_300_k_j_per_k_and_mole_of_atoms": 14.6, "zero_point_energy_mev_per_atom": 111.0}, "vibrations": {"method": "Our sums over the same harmonic r²SCAN+rVV10 modes and Allen–Feldman diffusivities of our DFT code, with the cells pooled. A participation ratio is 1 where all atoms share a mode's energy equally.", "known_error": "They weren't checked against measurements. In four cells of various glasses, VASP's wavenumbers agreed within about 5 cm⁻¹ (root mean square). So small a cell describes the lowest band poorly, and overstates a localised mode's participation ratio.", "columns": ["per cent of the modes", "their mean diffusivity in mm²/s", "per cent of the conductivity at 300 K", "their mean participation ratio at Γ", "per cent of the infrared intensity at Γ, by the Born charges of every cell"], "by_wavenumber_per_cm": {"0 to 100": [6.2, 0.715, 21.6, 0.34, 0.4], "100 to 200": [14.6, 0.481, 33.4, 0.35, 2.1], "200 to 300": [12.9, 0.368, 21.0, 0.32, 4.9], "300 to 400": [9.3, 0.251, 9.3, 0.31, 4.0], "400 to 500": [6.3, 0.157, 3.4, 0.27, 1.0], "500 to 600": [7.1, 0.172, 3.5, 0.31, 2.2], "600 to 700": [7.7, 0.154, 2.8, 0.26, 4.2], "700 to 800": [7.5, 0.117, 1.7, 0.2, 4.3], "800 to 900": [4.0, 0.15, 0.9, 0.22, 4.6], "900 to 1000": [3.9, 0.169, 0.7, 0.18, 7.5], "1000 to 1100": [3.4, 0.162, 0.5, 0.15, 9.8], "1100 to 1200": [3.5, 0.189, 0.4, 0.13, 14.5], "1200 to 1300": [3.4, 0.154, 0.2, 0.1, 9.2], "1300 to 1400": [3.9, 0.16, 0.2, 0.1, 13.5], "1400 to 1500": [4.7, 0.225, 0.2, 0.12, 14.4], "1500 to 1600": [1.3, 0.25, 0.1, 0.07, 3.3]}}, "dielectric_response": {"method": "Perturbation theory in r²SCAN+rVV10 by our DFT code, on a shifted 2×2×2 mesh, with the ions' part from the harmonic modes at Γ. One soft mode can dominate that part in a cell, so these are medians over every cell.", "known_error": "These weren't themselves checked against measurements. In 356 oxide cells both constants were a median 2% above those of a method in VASP, whose static constant erred by about 25% against measured oxides. That one was 1.6 to 1.8 times too high for five of nine films with much La or Zr, and only 0.4 to 0.6 of the four highest measured constants, those of Nb₂O₅, SrTa₂O₆, LaLuO₃ and a bismuth borate.", "electronic_dielectric_constant": 2.62, "static_dielectric_constant": 7.34, "mean_born_charges_e": {"B": 2.19, "Ca": 2.38, "O": -1.68}}, "run_times": ["r²SCAN+rVV10 relaxation, perturbation theory with a field and Allen–Feldman sums in our DFT code, 6 runs (101 to 103 atoms): 316 to 477 s each on 16 vCPUs (AMD EPYC)."]}